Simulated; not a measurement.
{"formula": "Ti5Mo3", "space_group": "Pmm2", "property": "plasma frequency and Fermi velocity", "method": {"name": "r²SCAN", "program": "The DFT code and BoltzTraP2 26.3.1", "known_error": "In our tests on 28 metals, its plasma frequencies missed the measured ones by 13% in the median and were mostly too high, most of all in the magnets Fe and FeSn, at 1.7 and 2.6 times the measured."}, "notes": ["BoltzTraP2 interpolated the bands from 287 irreducible k-points. The sums over the Fermi surface are at 300 K, without spin–orbit coupling. The plasma frequency is Drude's, unscreened. All electrons are taken to have one mean free path λ, which isn't calculated. Correlations that make electrons heavier are left out."], "values": {"plasma_frequency_eV": 4.41, "rms_fermi_velocity_1e5_m_per_s": 2.93, "resistivity_times_mean_free_path_1e-16_ohm_m2": 8.0, "lowest_plasma_frequency_eV": 3.39, "highest_plasma_frequency_eV": 5.15, "resistivity_times_mean_free_path_along_best_axis_1e-16_ohm_m2": 5.82, "resistivity_times_mean_free_path_along_worst_axis_1e-16_ohm_m2": 12.6}, "structure": {"cell": {"a": 3.176, "b": 6.358, "c": 6.476}, "sites": [["Ti", "1a", 0, 0, 0], ["Ti", "1a", 0, 0, 0.4574], ["Ti", "1b", 0, 0.5, 0.001], ["Ti", "2h", 0.5, 0.2653, 0.7213], ["Mo", "1b", 0, 0.5, 0.4736], ["Mo", "2h", 0.5, 0.2532, 0.2384]], "relaxed_in": "r²SCAN", "starting_structure": "a calculated one from the Alexandria database"}, "ground_state": {"method": "r²SCAN", "program": "dft", "energy_above_hull_meV_per_atom": 60, "magnetic_order": "none"}, "notes_on_the_results": {"notes": ["The plasma frequency is 5.15 eV along a, 4.51 along b and 3.39 along c, with a root mean square of 4.41. On their own k-mesh, these sums have 1.42 states per eV and atom at the Fermi level.", "The resistivity times λ is 5.82 × 10⁻¹⁶ Ω m² along a, 8.08 along b and 12.6 along c, with a harmonic mean of 8.00."]}, "run_times": {"this_property": ["r²SCAN single point with band energies (8 atoms, 350 k-points, bands at 108 k-points): 26 s on 4 vCPUs (AMD EPYC).", "r²SCAN single point with band energies, 2 runs (8 atoms, 350 k-points): 14 s (bands at 287 k-points) and 16 s (bands at 320 k-points) on 16 vCPUs (AMD EPYC).", "BoltzTraP2, band interpolation and Boltzmann transport, 2 runs (8 atoms, 11 bands): 7 s (287 irreducible k-points) and 9 s (108 irreducible k-points) on 4 vCPUs (AMD EPYC).", "Together these used 11 vCPU-minutes."]}}